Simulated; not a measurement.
{"formula": "ScV5Ge5", "space_group": "C2/m", "property": "relaxed structure and formation energy", "method": {"name": "r²SCAN", "program": "dft", "known_error": "On magnetic metals in our tests, it missed measured formation enthalpies by 0.08 eV per atom and volumes by 2% on average. Its competing phases and elements may have used any of our builds. Put on one zero, their energies agreed within 0.13 meV per atom in nine of ten, but about one magnetic run in fifty ended in another state."}, "notes": ["A learned potential took the relaxation's first steps, and DFT finished it. No distortion of lower symmetry was looked for, except any that an order of spins or orbitals brings, so the crystal may be unstable against one.", "The hull is built from a list of measured and predicted phases of these elements, in the same method. Most of those were relaxed by a learned potential and then loosely by DFT, which in a few left the potential's cell as it was.", "In our tests the cohesive energies of 22 transition metals missed by 0.4 eV per atom on average, and a compound carries its elements' errors in proportion.", "The states at the Fermi level are averaged over about 0.1 eV.", "A label such as V1 counts that element's sites, in the structure's order.", "The formation energy is relative to hcp Sc (ferromagnetic in r²SCAN, unlike the real metal; the moments lower that metal by about 40 meV per Sc atom), bcc V and diamond Ge.", "Our list of phases has no other structure of this formula, so none was compared.", "The relaxed crystal is itself among the listed phases, one from the Materials Project.", "r²SCAN can give a metal moments that are too large, or that the real one lacks, and can choose the wrong order.", "r²SCAN's large moments on V made several metals' volumes over 5% too large in our tests."], "caution": "Some of these results are doubtful; see the notes after them.", "structure": {"cell": {"a": 18.369, "b": 5.071, "c": 7.762, "beta": 115.2}, "sites": [["Sc", "4i", 0.1435, 0, 0.03], ["V", "4i", 0.0638, 0, 0.3182], ["V", "4i", 0.3519, 0, 0.741], ["V", "4i", 0.4346, 0, 0.1939], ["V", "8j", 0.1898, 0.2514, 0.6889], ["Ge", "4g", 0, 0.2549, 0], ["Ge", "4i", 0.0656, 0, 0.6543], ["Ge", "4i", 0.2133, 0, 0.4188], ["Ge", "4i", 0.2877, 0, 0.9896], ["Ge", "4i", 0.4324, 0, 0.5349]], "relaxed_in": "r²SCAN", "before_relaxation": {"source": "a calculated one from the Materials Project", "space_group": "C2/m", "cell": {"a": 18.261, "b": 5.087, "c": 7.771, "beta": 115.13}, "sites": [["Sc", "4i", 0.1429, 0, 0.0312], ["V", "4i", 0.0649, 0, 0.3198], ["V", "4i", 0.3558, 0, 0.7415], ["V", "4i", 0.4362, 0, 0.1949], ["V", "8j", 0.1906, 0.2515, 0.69], ["Ge", "4g", 0, 0.2539, 0], ["Ge", "4i", 0.066, 0, 0.6541], ["Ge", "4i", 0.214, 0, 0.4203], ["Ge", "4i", 0.2894, 0, 0.9873], ["Ge", "4i", 0.4325, 0, 0.5298]]}}, "values": {"formation_energy_eV_per_atom": -0.477, "energy_above_hull_meV_per_atom": 16, "cohesive_energy_eV_per_atom": 4.73, "band_gap_eV": 0.0, "states_at_fermi_level_per_eV_per_atom": 0.54, "unenhanced_sommerfeld_coefficient_mJ_per_K2_per_mol_of_atoms": 1.27, "density_g_per_cm3": 6.73, "volume_Å3_per_atom": 14.87, "magnetic_order": "ferrimagnetic", "kind_of_order_is_decided_in_this_method": false, "net_moment_μB_per_formula_unit": 0.82, "dimensions_of_bonding": 3, "is_polar": false, "nearest_neighbours_Å": {"V–Ge": 2.45, "Ge–Ge": 2.49, "Sc–Ge": 2.65}, "neighbours": {"Sc": "7 Ge at 2.65 to 2.87 Å and 9 V at 3.06 to 3.36 Å", "V1": "7 Ge at 2.48 to 2.77 Å, 6 V (2 at 3.10, 2 at 3.11 and 2 at 3.32 Å) and 1 Sc at 3.15 Å", "V2": "7 Ge at 2.60 to 2.89 Å, 2 Sc at 3.08 Å and 7 V at 3.10 to 3.34 Å", "V3": "7 Ge at 2.45 to 2.80 Å, 2 Sc at 3.06 Å and 5 V (2 at 3.07, 1 at 3.18 and 2 at 3.32 Å)", "V4": "6 Ge at 2.51 to 2.67 Å, 6 V (2 at 2.52 to 2.55 and 4 at 3.07 to 3.34 Å) and 2 Sc at 3.17 and 3.36 Å", "Ge1": "2 Ge at 2.49 and 2.58 Å, 6 V (2 at 2.58, 2 at 2.61 and 2 at 2.89 Å) and 2 Sc at 2.85 Å", "Ge2": "6 V at 2.48 to 2.80 Å, 3 Ge (1 at 2.57 and 2 at 2.94 Å) and 1 Sc at 2.65 Å", "Ge3": "8 V at 2.51 to 2.85 Å, 1 Sc at 2.73 Å and 2 Ge at 2.90 Å", "Ge4": "6 V at 2.48 to 2.67 Å, 3 Sc (1 at 2.80 and 2 at 2.87 Å) and 2 Ge at 2.93 Å", "Ge5": "7 V at 2.45 to 2.77 Å and 3 Ge (1 at 2.76 and 2 at 2.94 Å)"}, "lowest_mixture_of_other_formulas": [{"formula": "V5Ge3", "space_group": "I4/mcm", "share_of_atoms": 0.509, "formation_energy_eV_per_atom": -0.422, "structure_is_from": "the Materials Project"}, {"formula": "Sc2V3Ge4", "space_group": "Pnma", "share_of_atoms": 0.409, "formation_energy_eV_per_atom": -0.68, "structure_is_from": "the Materials Project"}, {"formula": "Ge", "share_of_atoms": 0.082}], "energy_above_that_mixture_meV_per_atom": 16}, "notes_on_the_results": {"notes": ["The magnetic order is undecided, since the lowest states are too close to rank with confidence."]}, "run_times": {"relaxation_and_ground_state": ["The learned potential PET-OMat, first guess at the structure, which DFT may not use (22 atoms): 12 s on 4 vCPUs (AMD EPYC).", "r²SCAN single point, with its SCF unconverged, 5 runs (22 atoms, spin-polarised): from 7.6 min (36 k-points) to 24 min (135 k-points, light settings) on 4 vCPUs, summing to 77 min.", "r²SCAN single point, 10 runs (spin-polarised): from 2.5 min (22 atoms, 36 k-points) to 11 min (22 atoms, 135 k-points, light settings) on 16 vCPUs, summing to 55 min.", "r²SCAN single point, 3 runs (22 atoms, 135 k-points, spin-polarised, light settings): 9.2 to 23 min each on 4 vCPUs, summing to 46 min.", "r²SCAN single point, 10 runs (spin-polarised, light settings): from 19 s (44 atoms, 72 k-points) to 2.8 min (44 atoms, 100 k-points) on one H100 GPU, summing to 12 min.", "r²SCAN relaxation (22 atoms, 135 k-points, spin-polarised, 6 steps): 5 s on one H100 GPU.", "r²SCAN relaxation, 3 runs (44 atoms, spin-polarised): from 86 s (80 k-points, 6 steps) to 2.1 min (70 k-points, 8 steps) on 16 vCPUs (AMD EPYC), summing to 5.5 min.", "r²SCAN single point, 15 runs: from 21 s (22 atoms, 135 k-points, light settings) to 15 min (22 atoms, 320 k-points, spin-polarised) on 4 vCPUs, summing to 43 min.", "r²SCAN single point, 12 runs (spin-polarised): from 22 s (22 atoms, 200 k-points, light settings) to 3.9 min (44 atoms, 96 k-points, light settings) on 16 vCPUs, summing to 24 min.", "r²SCAN single point, 3 runs (44 atoms, spin-polarised, light settings): from 4 s (100 k-points) to 5 s (72 k-points) on one H100 GPU, summing to 15 s.", "r²SCAN relaxation (44 atoms, 64 k-points, spin-polarised, 5 steps): 19 min on 16 vCPUs (AMD EPYC).", "r²SCAN single point with band energies (22 atoms, 480 k-points, bands at 204 k-points, spin-polarised): 7 s on one H100 GPU.", "Together these used 39 vCPU-hours and 13 min of an H100."]}}